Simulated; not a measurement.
{"formula": "Na2CeI6", "space_group": "R-3", "property": "orbital make-up of the electronic states", "method": {"name": "r²SCAN+rVV10, with Löwdin's projections of the states", "program": "our DFT code", "known_error": "In our tests on 61 crystals, our DFT code and VASP agreed within 0.05 eV on a centre and 1 point on a share nine times in ten, but another choice of orbitals often changes a share by 10 to 60% of itself, and typically moves a centre by 0.1 eV, or by 0.3 for an early metal's d and 0.7 for a metal's p."}, "notes": ["Our DFT code projects the states on free atoms' orbitals, made orthogonal by Löwdin's method, and our own script averages over energy, so counts and shares are approximate.", "A shell's centre is the mean energy of the middle 80% of its filled states, over all its element's atoms, and its marks are the means around their 10% and 90% points. Its count includes its share of the bonds, so a formally empty shell has one too.", "Energies are from the valence-band top, and states are counted down to −12 eV, or −17 for Ce 5d and I 5p. A shell may have gaps between its marks, so its centre is a mean and needn't be a level. Weight in a distant band can pull a mark far out, and the centre too.", "The shares of the highest filled and the lowest empty state are means over any states that are degenerate with them. Those within 0.3 eV can differ, since a flatter band nearby can outweigh that state.", "The rest of the states lies in shells that aren't named, such as most elements' outer s, or in no orbital, as between the atoms. Most metals' empty p shells aren't projected on, so their neighbours' counts and shares take in part of that weight.", "The d shell of Ce is wide enough to take in part of the neighbours' states, so its weight in the filled states can be too high.", "These states are calculated without spin–orbit coupling, which would split Ce 4f and I 5p.", "The remaining notes are on the crystal's structure and ground state.", "r²SCAN leaves the 4f electron of trivalent Ce at the Fermi level, which can make an insulator a metal. A partly filled 4f shell has several states in r²SCAN, and a calculation can end in one that is up to 0.1 eV per atom above the lowest.", "With spin–orbit coupling a gap in r²SCAN+rVV10 is usually too narrow, so it needn't be nearer the real one than the gap without."], "caution": "The crystal's structure or ground state is in some doubt; see the notes after the results.", "structure": {"cell": {"a": 7.708, "c": 20.717}, "sites": [["Na", "6c", 0, 0, 0.3309], ["Ce", "3a", 0, 0, 0], ["I", "18f", -0.0054, 0.3155, 0.9141]], "relaxed_in": "r²SCAN+rVV10", "starting_structure": "a calculated one, made by putting other elements into a structure from the Materials Project or the Crystallography Open Database and relaxing it with the learned potential PET-OMat"}, "values": {"filled_shells": {"Ce 5d": {"electrons_per_atom": 2.1, "centre_eV": null, "lower_mark_eV": null, "upper_mark_eV": -0.9}, "Ce 4f": {"electrons_per_atom": 1.1, "centre_eV": -0.5, "lower_mark_eV": -1.1, "upper_mark_eV": -0.2}, "I 5p": {"electrons_per_atom": 5.3, "centre_eV": -1.06, "lower_mark_eV": -2.1, "upper_mark_eV": -0.2}}, "shares_within_0.3_eV_of_the_valence_band_top_percent": {"I 5p": 93, "Ce 4f": 5, "Ce 5d": 1, "the rest": 1}, "shares_within_0.3_eV_of_the_conduction_band_bottom_percent": {"Ce 4f": 96, "I 5p": 4}, "shares_of_the_highest_filled_state_percent": {"I 5p": 76, "Ce 4f": 23, "the rest": 1}, "shares_of_the_lowest_empty_state_percent": {"Ce 4f": 100}}, "ground_state": {"method": "r²SCAN+rVV10", "program": "our DFT code", "energy_above_hull_meV_per_atom": 26, "magnetic_order": "none"}, "notes_on_the_results": {"notes": ["Part of Ce 5d lies far down, among the s bands, which pull its lower mark down to −10.1 eV, and can pull its centre too, which comes out at −2.37 eV, so neither is given as a value.", "The remaining notes are on the crystal's structure and ground state.", "At its size, the gap in r²SCAN+rVV10 is typically 20 to 40% too narrow, by our tests, and can be under half the real one.", "Its Ce comes out tetravalent, with no moment, which is doubtful in a compound without N, O, F or Cl: in our tests Ce was trivalent in all 30 such compounds that had a gap and a measured structure, though most of their formulas ask for that. So the real crystal, if it exists, may have moments on Ce, and then a narrower gap or none, whatever the method's usual error."]}, "run_times": {"this_property": ["Our DFT code, r²SCAN+rVV10 single point with density of states (9 atoms, 4×4×4 k-mesh, 9×9×9 k-mesh for the density of states): 22 s on 16 vCPUs (AMD EPYC)."]}}